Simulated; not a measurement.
{"formula": "Li3V2O4F2", "space_group": "P2_1/m", "property": "orbital make-up of the electronic states", "method": {"name": "r²SCAN+U (U = 1 eV on V), with Löwdin's projections of the states", "program": "our DFT code", "known_error": "In our tests on eleven compounds of Cr to Ni, VASP's U, which acts on other orbitals than our DFT code's, gave the d states 1 to 9 points more of the valence edge, in one made the lowest empty state another band's, and moved the d states' centre up by up to 0.4 eV and the anion's p down by up to 0.6 in the five where those were compared, while another choice of orbitals often changes a share by 10 to 60% of itself."}, "notes": ["Our DFT code projects the states on free atoms' orbitals, made orthogonal by Löwdin's method, and our own script averages over energy, so counts and shares are approximate.", "A shell's centre is the mean energy of the middle 80% of its filled states, over all its element's atoms, and its marks are the means around their 10% and 90% points. Its count includes its share of the bonds, so a formally empty shell has one too.", "What a shell has below the lowest energy that is counted, as in the 2s bands of N, O and F, is left out, so its count can be short.", "Energies are from the valence-band top, and states are counted down to −12 eV. A shell may have gaps between its marks, so its centre is a mean and needn't be a level. Weight in a distant band can pull a mark far out, and the centre too.", "The U lowers the filled states of the shell that it acts on and raises the empty ones, so these figures depend on its size.", "The shares of the highest filled and the lowest empty state are means over any states that are degenerate with them. Those within 0.3 eV can differ, since a flatter band nearby can outweigh that state.", "The rest of the states lies in shells that aren't named, such as most elements' outer s, or in no orbital, as between the atoms. Most metals' empty p shells aren't projected on, so their neighbours' counts and shares take in part of that weight.", "The remaining notes are on the crystal's structure and ground state.", "In our tests on oxides, the gap in r²SCAN with a U missed measured ones by 0.5 eV on average, and was about as often too wide as too narrow.", "r²SCAN+U can choose the wrong magnetic order, or give one to a crystal that really has none."], "caution": "The crystal's structure or ground state is in some doubt; see the notes after the results.", "values": {"filled_shells": {"V 3d": {"electrons_per_atom": 3.0, "centre_eV": -3.53, "lower_mark_eV": -6.4, "upper_mark_eV": -0.5}, "O 2p": {"electrons_per_atom": 5.0, "centre_eV": -4.56, "lower_mark_eV": -6.3, "upper_mark_eV": -2.9}, "F 2p": {"electrons_per_atom": 5.8, "centre_eV": -5.45, "lower_mark_eV": -6.4, "upper_mark_eV": -4.5}}, "shares_within_0.3_eV_of_the_valence_band_top_percent": {"V 3d": 69, "O 2p": 28, "the rest": 2}, "shares_within_0.3_eV_of_the_conduction_band_bottom_percent": {"V 3d": 83, "O 2p": 16, "the rest": 2}, "shares_of_the_highest_filled_state_percent": {"V 3d": 65, "O 2p": 32, "the rest": 3}, "shares_of_the_lowest_empty_state_percent": {"V 3d": 79, "O 2p": 18, "the rest": 4}, "other_spins_edge_below_the_valence_band_top_eV": 2.48, "other_spins_edge_above_the_conduction_band_bottom_eV": 0.7, "top_and_bottom_have_opposite_spins": false}, "structure": {"cell": {"a": 5.035, "b": 5.971, "c": 7.768, "beta": 103.2}, "sites": [["Li", "2e", 0.3254, 0.25, 0.3773], ["Li", "4f", 0.2162, 0.5011, 0.6157], ["V", "2a", 0, 0, 0], ["V", "2e", 0.514, 0.25, 0.9896], ["O", "2e", 0.2224, 0.25, 0.1273], ["O", "2e", 0.7699, 0.25, 0.8632], ["O", "4f", 0.292, -0.0027, 0.864], ["F", "2d", 0.5, 0, 0.5], ["F", "2e", 0.023, 0.25, 0.4826]], "relaxed_in": "r²SCAN+U (U = 1 eV on V)", "starting_structure": "a calculated one from the Materials Project"}, "ground_state": {"method": "r²SCAN+U", "program": "our DFT code", "energy_above_hull_meV_per_atom": 79, "magnetic_order": "ferromagnetic", "kind_of_order_is_decided_in_this_method": false}, "notes_on_the_results": {"notes": ["The remaining notes are on the crystal's structure and ground state.", "The magnetic order is undecided, since the lowest states are too close to rank with confidence.", "The electrons with a U may settle in several states, and this is the lowest that a search found in this cell."]}, "run_times": {"this_property": ["Our DFT code, r²SCAN+U single point with density of states (22 atoms, 120 k-points, 960-point k-mesh for the density of states, spin-polarised): 2.7 min on 16 vCPUs (Intel Xeon)."]}}